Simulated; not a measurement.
{"formula": "Ba2YPtO6", "space_group": "Fm-3m", "property": "magnetic moments under pressure", "method": {"name": "r²SCAN, from cells of slightly less and more volume with the shape and atoms relaxed, at 0 K", "program": "dft", "known_error": "In our tests of r²SCAN on three strongly magnetic metals, the net moment's fall with pressure was within 12% of the measured one in two of them, but three times too small in YFe₂, and in 29 crystals whose d ln m/d ln V was 1 or more, another meta-GGA found no magnetic order in half, and typically differed by a factor of two in the rest."}, "notes": ["The values leave out spin–orbit coupling.", "The remaining notes are on the crystal's structure and ground state.", "Without a U, r²SCAN can turn an insulating oxide or halide with moments into a metal.", "The magnetic orders were compared without spin–orbit coupling, which is strong on Pt, and can change which is lowest.", "r²SCAN can give a metal moments that are too large, or that the real one lacks, and can choose the wrong order."], "caution": "The crystal's structure or ground state is in some doubt; see the notes after the results.", "values": {"log_moment_slope_with_log_volume": 0.12, "hydrostatic_bulk_modulus_GPa": 148}, "structure": {"cell": {"a": 8.365}, "sites": [["Ba", "8c", 0.25, 0.25, 0.25], ["Y", "4a", 0, 0, 0], ["Pt", "4b", 0.5, 0.5, 0.5], ["O", "24e", 0.2635, 0, 0]], "relaxed_in": "r²SCAN", "starting_structure": "a calculated one from the Alexandria database"}, "ground_state": {"method": "r²SCAN", "program": "dft", "energy_above_hull_meV_per_atom": 0, "magnetic_order": "ferromagnetic"}, "notes_on_the_results": {"notes": ["With 2% less and more volume (steps of 0.02 in ln V), and the shape and atoms relaxed, in the same magnetic order, the pressure changes by +3.09 and −2.82 GPa, which is a bulk modulus of 148 GPa.", "The integral of the spin density's size, which is 0.11 μB per atom, changes by −0.23% when squeezed and by +0.24% when stretched, so d ln m/d ln V is 0.12. The net moment doesn't change.", "The remaining notes are on the crystal's structure and ground state.", "The Pt ions lie on a symmetry axis and, by a rough count from the net moment, may have their d level partly filled. Uniform strains that split it led to no clearly lower state, but no run started from a Jahn–Teller distortion that alternates from ion to ion. So r²SCAN could have missed a gap that needs such a distortion, or an order of the orbitals or charges.", "Spin–orbit coupling takes the ground state's largest spin moment from 0.34 to 0.14 μB."]}, "run_times": {"this_property": ["r²SCAN relaxation in a fixed cell, 3 runs (10 atoms, 9×9×9 k-mesh, spin-polarised): from 10 s (1 step) to 12 s (3 steps) on 16 vCPUs (AMD EPYC), summing to 33 s."]}}